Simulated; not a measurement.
{"formula": "BaCa6Mg2", "space_group": "C2/m", "property": "Bader charges", "method": {"name": "r²SCAN, with Bader's analysis of the density", "program": "our DFT code", "known_error": "In our tests on over 100 crystals, our DFT code's and VASP's mean charges of an element differed by 0.01 e in the median, and by about 0.3 e at most, in perchlorates, where our DFT code's match a calculation with all the electrons."}, "notes": ["Sites are numbered by element in the order of the structure's list, and are given only where an element's atoms differ by 0.05 e or more.", "A Bader charge is not an oxidation state: in a salt it's usually smaller, and in an alloy it also counts how the atoms share the space.", "Our own script averages the atoms' charges, and gives any maximum of the density on a bond between two like atoms of a non-metal or metalloid to those atoms."], "caution": "Some of these results are doubtful; see the notes after them.", "values": {"mean_charges_e": null}, "structure": {"cell": {"a": 14.297, "b": 4.039, "c": 13.317, "beta": 108.55}, "sites": [["Ba", "2a", 0, 0, 0], ["Ca", "4i", 0.0147, 0, 0.3316], ["Ca", "4i", 0.3024, 0, 0.1317], ["Ca", "4i", 0.3235, 0, 0.4272], ["Mg", "4i", 0.3371, 0, 0.7599]], "relaxed_in": "r²SCAN", "starting_structure": "a calculated one from the Alexandria database"}, "ground_state": {"method": "r²SCAN", "program": "our DFT code", "energy_above_hull_meV_per_atom": 34, "magnetic_order": "ferromagnetic", "kind_of_order_is_decided_in_this_method": false}, "notes_on_the_results": {"notes": ["A run for this analysis departs from the ground state's: a moment differs by 0.22 μB. So one of the two isn't converged, or they are in different states. For that reason its figures, which follow, don't count as the crystal's values.", "Bader charges, in e, as each element's mean: Ba +0.82, Ca +0.70 and Mg −2.52.", "Where an element's atoms differ, their charges by site are: Ca1 +0.88, Ca2 +0.34 and Ca3 +0.90.", "The atoms' regions have mean volumes, in Å³, of: Ba 39.5, Ca 30.1 and Mg 72.3.", "The remaining notes are on the crystal's structure and ground state.", "The magnetic order is undecided, since no order with opposed spins was tried. DFT often gives a metal weak moments that the real one lacks, so this one's may not be real."]}, "run_times": {"this_property": ["Our DFT code, r²SCAN single point with Bader charges, 2 runs (9 atoms, 288 k-points, spin-polarised): 1.9 to 2.0 min each on 16 vCPUs (AMD EPYC)."]}}